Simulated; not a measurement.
{"formula": "LiTa3O8", "space_group": "C2/c", "property": "point defect", "of": {"defect": "interstitial O"}, "method": {"name": "HSE06 supercell at one k-point, with the atoms held where r²SCAN left them after a search in PBEsol, and corrected for its size", "program": "VASP 6.6.1, with our DFT code for the band gap and the permittivities, and pydefect 0.10.1 for the correction"}, "notes": ["Charges from +4 to −2 were calculated, in a supercell of 96 atoms whose images lie 10.1 Å apart. There, at one mean-value k-point, away from Γ, VASP relaxed 25 defect structures with PBEsol, and then, with r²SCAN, the best at each charge that the defect held. A relaxation stops, often at its first step in the second functional, once it is predicted to gain under 4 meV more in the first or 8 meV in the second, and that gain is counted. One that runs out of steps may have up to 50 meV left. The size correction (after Kumagai and Oba) uses a static permittivity of 24 to 30 by axis.", "Each charge's spin was chosen at a k-point that splits degenerate levels, and in PBEsol unless another came close there, so a higher one may be the true one. Only its likeliest places were calculated, so a lower one may have been missed. Only the nearest neighbours are listed, so longer bonds may be left out.", "The remaining notes are on the crystal's structure and ground state.", "In a wide-gap oxide of Ti, V, Nb, Ta, Mo or W, the gap in r²SCAN is typically 0 to 15% below the measured edge of absorption, by our tests."], "caution": "Some of these results are doubtful; see the notes after them.", "structure": {"cell": {"a": 9.429, "b": 11.566, "c": 5.045, "beta": 90.94}, "sites": [["Li", "4e", 0, 0.1572, 0.25], ["Ta", "4e", 0, 0.6692, 0.25], ["Ta", "8f", 0.2406, 0.0868, 0.7463], ["O", "8f", 0.1166, 0.3219, 0.0754], ["O", "8f", 0.1167, 0.1969, 0.6048], ["O", "8f", 0.1325, 0.4365, 0.5817], ["O", "8f", 0.1461, 0.0491, 0.064]], "relaxed_in": "r²SCAN", "starting_structure": "a measured one from the Crystallography Open Database"}, "values": {"host_band_gap_eV": 4.94, "stable_charges": [3, 2, 1, 0, -2], "transition_levels": [{"charges": "+3/+2", "above_valence_band_eV": 0.57, "below_conduction_band_eV": 4.37}, {"charges": "+2/+1", "above_valence_band_eV": 1.38, "below_conduction_band_eV": 3.56}, {"charges": "+1/0", "above_valence_band_eV": 1.86, "below_conduction_band_eV": 3.08}, {"charges": "0/-2", "above_valence_band_eV": 2.52, "below_conduction_band_eV": 2.42}]}, "ground_state": {"method": "r²SCAN", "program": "our DFT code", "energy_above_hull_meV_per_atom": 0, "magnetic_order": "none"}, "notes_on_the_results": {"notes": ["VASP then ran HSE06 on eight of the defect's structures and on the perfect cell, with the atoms held. Those are the states that were stable in r²SCAN or might become so, and the hybrid hasn't tested any other charge. The valence-band top is the perfect cell's highest level, moved by r²SCAN's step from its k-point to the true top, and the gap of 4.9 eV is HSE06's by our DFT code. These values leave out spin–orbit coupling, which narrows the ground state's gap by 0.03 eV.", "As the Fermi level rises through the gap, the defect's charge goes from +3 to +2, then +1, then 0, then −2. (+3/+2) lies 0.57 eV above the valence-band top and 4.37 eV below the conduction-band bottom. (+2/+1) lies 1.38 eV above the valence-band top and 3.56 eV below the conduction-band bottom. (+1/0) lies 1.86 eV above the valence-band top and 3.08 eV below the conduction-band bottom. (0/−2) lies 2.52 eV above the valence-band top and 2.42 eV below the conduction-band bottom. It takes more than one electron at once (negative U), and there the charge −1 lies 0.78 eV higher.", "Counting from the valence-band top, the study from r²SCAN's energies, in the same gap, has (+3/+2) at 0.82 eV; (+2/+1) at 1.14 eV; (+1/0) at 1.76 eV; (0/−2) at 2.39 eV.", "At a charge of −2, it has 3 Ta at 2.02 to 2.12 Å and 4 O at 2.25 to 2.44 Å, and 2 O atoms have moved 0.8 Å away from it. At a charge of 0, it has 1 O at 1.47 Å. At a charge of +1, with one unpaired electron and 88% of the atoms' spin on two O, it has 1 O at 1.35 Å. At a charge of +2, it has 2 O at 1.43 to 1.48 Å, and one Li atom has moved 0.8 Å away from it. At a charge of +3, with one unpaired electron and 48% of the atoms' spin on one O, it has 2 O at 1.39 Å, and one Li atom has moved 1.0 Å away from it.", "At a charge of +3, HSE06 leaves a force of 2.0 eV/Å, net of any in the perfect cell, on an atom, so that state might gain up to some tenths of an eV by relaxing.", "In the study in r²SCAN, the last hole at a charge of +3 is bound hardly more deeply, if at all, than one that traps itself in the perfect crystal, which gains 0.77 eV with its self-interaction avoided. So it may belong or pass to the host, and that charge may not be stable. In such a compound of Ta, HSE06's gap may be too wide as well as too narrow, and the levels' depths err with it.", "The remaining notes are on the crystal's structure and ground state.", "The crystal's relaxation moved far from the starting structure."], "on_the_method": {"known_error": "This sort of defect wasn't checked systematically, but donors' levels deeper than 0.1 eV were 0.3 eV from measured ones on average, and anion vacancies' 0.5 eV."}}, "run_times": {"this_property": ["Our DFT code, r²SCAN single point (24 atoms, 36 k-points): 11 s on 4 vCPUs (AMD EPYC).", "Our DFT code, HSE06 single point with band energies (24 atoms, 24 k-points, bands at 3 k-points): 90 s on 16 vCPUs (AMD EPYC).", "Our DFT code, r²SCAN single point with band energies (24 atoms, 90 k-points, bands at 4 k-points): 9 s on 16 vCPUs (AMD EPYC).", "Our DFT code, r²SCAN DFPT Γ-point phonons, permittivity and Born charges with their ground state (24 atoms, 36 k-points, further k-points of its own for the field's response): 46 s on 16 vCPUs (AMD EPYC).", "pydefect, finite-size charge corrections, 41 runs: 2 to 5 s each on 4 vCPUs, summing to 1.9 min.", "Its runs, timed or not, include those on the perfect crystal, and the semilocal search for the defect's structures."]}}